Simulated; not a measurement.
{"formula": "CeNi2P2", "space_group": "I4/mmm", "property": "magnetic moments under pressure", "method": {"name": "r²SCAN, from cells of slightly less and more volume with the shape and atoms relaxed, at 0 K", "program": "dft", "known_error": "In our tests of r²SCAN on three strongly magnetic metals, the net moment's fall with pressure was within 12% of the measured one in two of them, but three times too small in YFe₂, and in 29 crystals whose d ln m/d ln V was 1 or more, another meta-GGA found no magnetic order in half, and typically differed by a factor of two in the rest."}, "notes": ["The remaining notes are on the crystal's structure and ground state.", "A real form can lie above another if it is made at high pressure or temperature. DFT can also misrank two forms, as r²SCAN puts rutile above anatase, and hcp Co above bcc.", "r²SCAN leaves the 4f electron of trivalent Ce at the Fermi level, which can make an insulator a metal. A partly filled 4f shell has several states in r²SCAN, and a calculation can end in one that is up to 0.1 eV per atom above the lowest.", "r²SCAN can give a metal moments that are too large, or that the real one lacks, and can choose the wrong order."], "caution": "Some of these results are doubtful; see the notes after them.", "values": {"log_moment_slope_with_log_volume": null, "hydrostatic_bulk_modulus_GPa": null}, "structure": {"cell": {"a": 3.906, "c": 9.677}, "sites": [["Ce", "2a", 0, 0, 0], ["Ni", "4d", 0, 0.5, 0.25], ["P", "4e", 0, 0, 0.37]], "relaxed_in": "r²SCAN", "starting_structure": "a calculated one from the Materials Project"}, "ground_state": {"method": "r²SCAN", "program": "dft", "energy_above_hull_meV_per_atom": 35, "magnetic_order": "antiferromagnetic"}, "notes_on_the_results": {"notes": ["Under pressure the cell's shape doesn't follow smoothly, so the numbers that follow may be far off, and don't count as results. With 2% less and more volume (steps of 0.02 in ln V), and the shape and atoms relaxed, in the same magnetic order, the pressure changes by +1.43 and −2.53 GPa, which is a bulk modulus of 99.1 GPa. Each 1% of volume changes a by −0.09% and c by 1.18%. The integral of the spin density's size, which is 0.17 μB per atom, changes by −1.43% when squeezed and by +1.46% when stretched, so d ln m/d ln V is 0.72.", "Its elastic constants didn't settle whether the structure is mechanically stable, and these results are for it with its symmetry kept.", "The remaining notes are on the crystal's structure and ground state.", "The crystal lies 35 meV per atom above another structure of this formula, one built by analogy with a form of ThNi₂P₂, in space group Pnma."]}, "run_times": {"this_property": ["r²SCAN relaxation in a fixed cell, 8 runs (10 atoms, 600 k-points, spin-polarised): from 73 s to 3.0 min (both of those: 3 steps) on 16 vCPUs (AMD EPYC), summing to 17 min."]}}